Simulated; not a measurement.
{"step": "MoCl2* → MoCl* + Cl*", "face": "hexagonal MoSi₂(10-11)", "about": "Part of a network of reactions for the thermal atomic layer deposition of MoSi2 on itself. The slab was cut from the crystal at rev-vdW-DF2's lattice (a = 4.612, c = 6.600 Å), and is 6.8 Å thick, with its lowest 45% of atoms held and Si outermost. In rev-vdW-DF2 it had the lowest surface energy, by only 0.7%, of 24 endings of 6 low-index faces that aren't polar, each in its smallest cell, at chemical potentials midway between those of the film's equilibria with its two neighbouring solids. In rev-vdW-DF2's tests of this slab with Cl, CO and an adatom, a finer k-mesh than the energies' moved an energy of adsorption by up to 0.02 eV (1.5%), a wider cell (where the site was the same) by 0.02 eV (1.3%), and more held layers by 0.03 eV (2.0%), where the percentages are of those energies' mean size. The solid MoSi2 of a cycle's reactions is the usual form, against which this one's static energy is +0.028 eV an atom in rev-vdW-DF2. The film is taken to be this form of the crystal, though it may grow in another, or be amorphous.", "method": "Plane-wave PAW DFT in our DFT code. rev-vdW-DF2 made the structures and vibrations, from starts that learned potentials proposed, and r²SCAN+rVV10, optB88-vdW and RPBE are single points on those structures. optB88-vdW is close kin to rev-vdW-DF2, so their agreement shows little, and RPBE has no dispersion, so it binds large fragments too weakly. A star marks what is adsorbed. Each fragment is alone in its cell on a clean face, where a film that grows is crowded and rough. Energies are electronic, with no zero-point energy unless they say so. The slab is Mo18Si42, with its lowest 27 atoms held, in a cell of 1.07 nm² by 22.5 Å, with a dipole correction. Its k-mesh is 2×2 shifted for structures and 3×3 for energies, which are extrapolated from a Gaussian smearing of 0.2 eV. Each energy had a search for lower electronic states. rev-vdW-DF2's also tested for a magnet, and the other methods have spin only where it found one. Wavenumbers are with the slab held still, so by the reduced mass the stretch of a bond to one of its atoms is too low, by up to about half where that atom is much the lighter. Reactants and products are each at their lowest found, and apart, from runs that aren't among those timed here. Atoms count as bonded within 1.22 times the sum of their covalent radii plus 0.1 Å, and hollows of different stacking aren't told apart.", "search": "The learned potential PET-MAD began 18 scans and 40 guesses with the bonds half made, and refined the lowest, which it also tried at 24 other places. Another learned potential climbed from 32 copies of the lowest tops. A second search began from a low pose of MoCl2* that DFT had relaxed, and DFT also tried pulling that apart. DFT tried 3 of the lowest paths, and a lower one may exist. Moves between sites and conformers are taken to be faster than the step. One calculator jumped between all these structures, which is the likely cause of any warning on its trajectory's energy.", "known_errors": ["Against 15 barriers of small molecules on Ru, Rh, Ir and NiAl, derived from measurements (three are those of functionals that match molecular beams, one of them RPBE), the mean absolute error was 0.41 eV (46% of the mean size) in rev-vdW-DF2, 0.50 (55%) in r²SCAN+rVV10, 0.35 (39%) in optB88-vdW and 0.16 (18%) in RPBE. On average rev-vdW-DF2 put the 7 from the gas 0.56 eV (77%) too low, the 5 splittings on the surface 0.29 eV (31%) too low and the 3 recombinations 0.28 eV (22%) too high. In rev-vdW-DF2, 29 differences between them of over 0.2 eV (0.87 on average) were 58% off, and 86% had the right sign. So rev-vdW-DF2 missed our pass mark (0.2 eV and 25%, with differences under 50% off and 85% right in sign). RPBE met it. Trends between faces are barely tested. No measured case had a halogen, a precursor or a large ligand, or was on Mo or a silicide.", "In all 26 whole reactions that were checked against tabulated enthalpies (of metal halides, carbonyls and RuO₄), all four methods put the way from the gaseous precursor to the film too far uphill, by a mean 1.6 to 1.9 eV a molecule (47% to 57% of the mean size). Their spread doesn't show this error, and how it's shared among the steps is unknown.", "A random 162 steps were searched again on PET-MAD alone, about three times as hard and from another seed. In rev-vdW-DF2 its top was over 0.1 eV lower (about 14% of a typical barrier) in 24, and that much higher in 11. Only 10 of the lower ones were converged saddles that lead to the products, and those were at most 0.5 eV lower.", "As a test of the program alone, VASP made r²SCAN+rVV10 single points on the same structures for 1099 steps of smaller fragments without spin. Its barriers differed from our DFT code's by a mean 0.004 eV (0.6% of their mean size), and by at most 0.03."], "outcome": "The top is a saddle that was converged on DFT's forces, with a negative curvature along its mode. DFT relaxations from its two sides gave the structures before and after it. Those could stop at 0.05 eV/Å, so either may be a shelf and no true minimum.", "top_above_the_reactants_eV": {"rev-vdW-DF2": 0.41, "r²SCAN+rVV10": 0.57, "optB88-vdW": 0.42, "RPBE": 0.53, "range": "0.16 eV, 33% of their mean size (0.16 eV without RPBE)"}, "reaction_energy_eV": {"rev-vdW-DF2": -0.35, "r²SCAN+rVV10": -0.36, "optB88-vdW": -0.36, "RPBE": -0.29, "range": "0.07 eV, 21% of their mean size (0.01 eV without RPBE)", "signs": "agree"}, "rates": {"about": "By transition-state theory, at kT/h over the highest in free energy of the top and the two sides, with no tunnelling, diffusion or count of equivalent paths. Where two fragments meet, a constant is per site, and is to be multiplied by both coverages. The adsorbate's atoms vibrate harmonically on a rigid slab, with imaginary modes and those under 50 cm⁻¹ raised to that, which understates the entropy of what is loosely bound.", "°C": [200, 300, 400], "forward": {"rev-vdW-DF2_zero_point_change_to_the_top_eV": -0.01, "rev-vdW-DF2_prefactor_over_the_top_at_300_°C_per_s": "2.2e+12", "log10_rate_constant_per_s": {"rev-vdW-DF2": [8.0, 8.8, 9.3], "r²SCAN+rVV10": [6.3, 7.4, 8.1], "optB88-vdW": [8.0, 8.8, 9.3], "RPBE": [6.8, 7.8, 8.5], "range": [1.7, 1.4, 1.2], "range_without_RPBE": [1.7, 1.4, 1.2]}}, "backward": {"rev-vdW-DF2_zero_point_change_to_the_top_eV": -0.01, "rev-vdW-DF2_prefactor_over_the_top_at_300_°C_per_s": "4.5e+12", "log10_rate_constant_per_s": {"rev-vdW-DF2": [4.7, 6.1, 7.1], "r²SCAN+rVV10": [2.9, 4.6, 5.8], "optB88-vdW": [4.5, 6.0, 7.0], "RPBE": [4.1, 5.6, 6.7], "range": [1.8, 1.5, 1.3], "range_without_RPBE": [1.8, 1.5, 1.3]}}}, "in_rev-vdW-DF2": {"apart": {"MoCl2*": "Mo to 2 Mo and 3 Si; Cl to 1 Si", "MoCl*": "Mo to 2 Mo and 3 Si", "Cl*": "Cl to 1 Mo and 1 Si"}, "along_the_path": {"before": {"eV_against_the_top_on_the_structures_mesh": -0.13, "parting_Mo1–Cl3_Å": 2.38, "bonded": "Mo to 2 Mo and 3 Si; Cl to 1 Mo"}, "top": {"eV_against_the_top_on_the_structures_mesh": 0.0, "parting_Mo1–Cl3_Å": 2.82, "bonded": "Mo to 2 Mo and 3 Si; Cl to 1 Mo and 1 Si"}, "after": {"eV_against_the_top_on_the_structures_mesh": -0.08, "parting_Mo1–Cl3_Å": 3.32, "bonded": "Mo to 2 Mo and 3 Si; Cl to 1 Mo and 1 Si"}}, "at_the_top": {"bonds_to_the_slab_Å": {"Mo1–Si(s)": [2.32, 2.38, 2.42], "Mo1–Mo(s)": [2.69, 3.4], "Cl3–Si(s)": [2.57], "Cl3–Mo(s)": [2.59]}, "own_bonds_Å": {"Mo1–Cl2": 2.29, "Mo1–Cl3": 2.82}, "bader_charge_e": -0.57, "bader_charges_e": {"Mo1": 0.51, "Cl2": -0.52, "Cl3": -0.56}, "work_function_eV": {"clean": 5.07, "with_it": 5.37}, "d_band_centre_of_the_bonded_atoms_when_clean_eV": -0.2, "largest_move_of_a_slab_atom_Å": 0.53, "wavenumbers_cm-1": "76i 50 72 105 159 200 215 221 387", "structure_Å": "Mo1 0.00 0.00 0.85; Cl2 0.10 0.79 2.99; Cl3 2.61 -0.96 1.31; Mo(s) -1.05 -0.87 -2.27; Mo(s) 1.82 -0.41 -1.09; Si(s) -0.08 1.36 -1.15; Si(s) -2.25 0.12 0.08; Si(s) -0.55 -2.13 0.09; Si(s) 4.31 -1.13 -0.61"}}, "run_times": ["a search for a fragment's poses with the learned potential PET-MAD (63 atoms): 396 s on 16 vCPUs (Intel Xeon).", "a search for a step's saddles with the learned potential PET-MAD, 2 runs (63 atoms): 530 to 894 s each on 16 vCPUs (AMD EPYC).", "rev-vdW-DF2 search for a saddle and its ends in our DFT code, with the learned potential PET-MAD choosing the steps, 4 runs (63 atoms): 108 to 2,185 s each on 16 vCPUs (AMD EPYC, Intel Xeon).", "rev-vdW-DF2 relaxation of a slab in our DFT code (60 atoms): 35 s on 16 vCPUs (Intel Xeon).", "rev-vdW-DF2 single point on a slab in our DFT code, with a search for lower electronic states, 3 runs (60 to 63 atoms): 17 to 335 s each on 16 vCPUs (AMD EPYC, Intel Xeon).", "r²SCAN+rVV10 single point on a slab in our DFT code, with a search for lower electronic states, 2 runs (60 to 63 atoms): 61 to 78 s each on 16 vCPUs (AMD EPYC).", "optB88-vdW single point on a slab in our DFT code, with a search for lower electronic states, 2 runs (60 to 63 atoms): 30 to 101 s each on 16 vCPUs (AMD EPYC, Intel Xeon).", "RPBE single point on a slab in our DFT code, with a search for lower electronic states, 2 runs (60 to 63 atoms): 34 to 38 s each on 16 vCPUs (Intel Xeon).", "searches for saddles and their ends with a learned potential, and not DFT (63 atoms): 30 s on one shared H100.", "rev-vdW-DF2 force constants of an adsorbate by finite differences in our DFT code (63 atoms): 139 s on 16 vCPUs (AMD EPYC)."]}